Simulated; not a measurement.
{"formula": "Nb4WRh", "space_group": "P2/m", "property": "plasma frequency and Fermi velocity", "method": {"name": "r²SCAN", "program": "The DFT code and BoltzTraP2 26.3.1", "known_error": "In our tests on 28 metals, its plasma frequencies missed the measured ones by 13% in the median and were mostly too high, most of all in the magnets Fe and FeSn, at 1.7 and 2.6 times the measured."}, "notes": ["BoltzTraP2 interpolated the bands from 5753 irreducible k-points. The sums over the Fermi surface are at 300 K, without spin–orbit coupling. The plasma frequency is Drude's, unscreened. All electrons are taken to have one mean free path λ, which isn't calculated. Correlations that make electrons heavier are left out."], "values": {"plasma_frequency_eV": 4.0, "rms_fermi_velocity_1e5_m_per_s": 3.71, "resistivity_times_mean_free_path_1e-16_ohm_m2": 12.6, "lowest_plasma_frequency_eV": 3.7, "highest_plasma_frequency_eV": 4.15, "resistivity_times_mean_free_path_along_best_axis_1e-16_ohm_m2": 11.7, "resistivity_times_mean_free_path_along_worst_axis_1e-16_ohm_m2": 14.6}, "structure": {"cell": {"a": 7.215, "b": 3.253, "c": 9.085, "beta": 108.24}, "sites": [["Nb", "1a", 0, 0, 0], ["Nb", "1c", 0, 0, 0.5], ["Nb", "2n", 0.0041, 0.5, 0.2492], ["Nb", "2n", 0.3358, 0.5, 0.5824], ["Nb", "2n", 0.3372, 0.5, 0.0864], ["W", "2m", 0.3381, 0, 0.3317], ["Rh", "2m", 0.3331, 0, 0.8349]], "relaxed_in": "r²SCAN", "starting_structure": "a calculated one from the Alexandria database"}, "ground_state": {"method": "r²SCAN", "program": "dft", "energy_above_hull_meV_per_atom": 44, "magnetic_order": "none"}, "notes_on_the_results": {"notes": ["The plasma frequency is 4.15 eV along b, 4.14 at 20° from [101] and 3.70 at 6° from [10−1], with a root mean square of 4.00. On their own k-mesh, these sums have 0.75 states per eV and atom at the Fermi level.", "The resistivity times λ is 11.7 × 10⁻¹⁶ Ω m² at 9° from [101], 12.0 along b and 14.6 at 4° from [10−1], with a harmonic mean of 12.6."]}, "run_times": {"this_property": ["r²SCAN single point with band energies, 15 runs (12 atoms, 216 k-points): from 14 s (bands at 104 k-points) to 45 s (bands at 959 k-points) on 16 vCPUs (AMD EPYC), summing to 8.3 min.", "BoltzTraP2, band interpolation and Boltzmann transport, 4 runs (12 atoms): from 4 s (10 bands, 104 irreducible k-points) to 19 s (10 bands, 2,039 irreducible k-points) on 4 vCPUs (AMD EPYC), summing to 35 s.", "BoltzTraP2, band interpolation and Boltzmann transport (12 atoms, 11 bands, 5,753 irreducible k-points): 81 s on 32 vCPUs (AMD EPYC).", "Together these used 3.0 vCPU-hours."]}}